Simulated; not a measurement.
{"formula": "Ni3Pt4Cu", "space_group": "Pmma", "property": "magnetocrystalline anisotropy and orbital moments", "method": {"name": "r²SCAN with spin–orbit coupling, in the projected form, by second variation, summed by tetrahedra, without the spins' canting", "program": "dft", "known_error": "On 20 ferromagnetic metals in our tests, given their measured structures and orders, it had the measured easy direction for 16 and the anisotropy constant within a factor of two for 10, but another order can reverse its sign. r²SCAN has no unique form for spins that can tilt. On 60 random magnets with small cells, in the DFT code but with smearing, older PAW data and coarser k-meshes, the spin–orbit part in its multicollinear form, which we trust less, differed from the projected form's by a median of 21%, and had the other sign for 6."}, "notes": ["The anisotropy field is 2K/M, the magnetic hardness is √(K/μ₀M²), and the bound on the energy product is for a coercivity as large as that field.", "With so heavy an element, second variation can be a third off a self-consistent result.", "The anisotropy is for 0 K, and includes the dipolar energy. We haven't tested the orbital moments against measurements.", "An element's sites are numbered as they come in the structure.", "The remaining notes are on the crystal's structure and ground state.", "r²SCAN can give a metal moments that are too large, or that the real one lacks, and can choose the wrong order."], "values": {"anisotropy_constant_MJ_per_m3": 0.61, "anisotropy_energy_meV_per_magnetic_atom": 0.13, "easy_axis": "c", "hard_axis": "a", "direction_is_clear_of_the_k_point_error": true, "anisotropy_field_T": 3.3, "magnetic_hardness_parameter": 1.9, "bound_on_the_energy_product_kJ_per_m3": 42, "spin_magnetisation_T": 0.46, "orbital_moments_μB": {"spins along c": {"Ni1": 0.043, "Ni2": 0.028, "Ni3": 0.037, "Pt1": 0.1, "Pt2": 0.069, "Cu": -0.006}, "spins along b": {"Ni1": 0.01, "Ni2": 0.001, "Ni3": 0.018, "Pt1": 0.118, "Pt2": 0.089, "Cu": -0.01}}}, "structure": {"cell": {"a": 8.667, "b": 5.454, "c": 4.477}, "sites": [["Ni", "2a", 0, 0, 0], ["Ni", "2e", 0.25, 0, 0.3661], ["Ni", "2f", 0.25, 0.5, 0.3676], ["Pt", "4h", 0, 0.249, 0.5], ["Pt", "4k", 0.25, 0.2487, 0.8747], ["Cu", "2b", 0, 0.5, 0]], "relaxed_in": "r²SCAN", "starting_structure": "a calculated one from the Alexandria database"}, "ground_state": {"method": "r²SCAN", "program": "dft", "energy_above_hull_meV_per_atom": 33, "magnetic_order": "ferromagnetic"}, "notes_on_the_results": {"notes": ["Spin–orbit coupling is added to the collinear state by second variation. In r²SCAN the spin moments within atomic spheres are Ni1 1.03, Ni2 1.02, Ni3 1.02, Pt1 0.34, Pt2 0.32, Cu 0.04 μB. The magnetic atoms are taken to be those of Ni1, Ni2 and Ni3.", "The easiest direction is c. Spins along b cost 0.134 meV per magnetic atom more, and along a, the hardest, 0.665. The barrier between the first two is K = 0.61 MJ/m³, to within about 0.26 from the k-points and how they are summed.", "In meV per magnetic atom, the energy along b less that along c is made of +0.250 from spin–orbit coupling in second variation with smearing, −0.116 from removing the smearing and +0.000 from the dipolar fields between the atoms (without a sample's shape). Half the change in each element's spin–orbit energy is Ni +0.253, Pt −0.024, Cu +0.013. That splits what two elements cause together equally between them, and would add up to the first part if second order were exact.", "Orbital moments are means over a site's atoms, projected on orthogonalised (Löwdin) atomic orbitals, in second variation, and positive where parallel to the atom's spin.", "The dipolar part is summed over the spin density of the run without spin–orbit coupling. It leaves out each atom's field on itself, taking an atom to be all the points that lie nearest to it.", "In its projected form, r²SCAN sees the spin density only along the direction that is being tested, so a tilt of the spins away from that direction has no exchange field. Symmetry lets the spins cant when they lie along some of these directions. The projected form leaves out the energy of that canting, which can exceed the whole anisotropy, and reverse its sign.", "The finest k-mesh has 5,832 points. The directions' energies are summed on it by tetrahedra, which have no smearing but converge more slowly with the k-mesh. The density, the spin and orbital moments and the elements' shares have a Gaussian smearing of 0.1 eV. The PAW data and the cutoff, of 627 eV, are the defaults of the DFT code."]}, "run_times": {"this_property": ["r²SCAN single point (16 atoms, 216 k-points, spin-polarised): 59 s on 8 vCPUs (Intel Xeon).", "NumPy and SciPy, dipolar sum over the spin density: 7 s on 8 vCPUs (Intel Xeon).", "r²SCAN single point with force-theorem magnetic anisotropy, continued from the converged state, 2 runs (16 atoms, 216 k-points, spin-polarised): 9.6 min (1,728-point k-mesh for the non-self-consistent bands) and 21 min (5,832-point k-mesh for the non-self-consistent bands) on 8 vCPUs (Intel Xeon).", "Together these used 4.2 vCPU-hours."]}}